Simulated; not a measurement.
{"formula": "Nb2MoRh9", "space_group": "P4/mmm", "property": "relaxed structure and formation energy", "method": {"name": "r²SCAN", "program": "dft", "known_error": "On alloys and other crystals with few anions or none in our tests, it missed measured formation enthalpies by 0.05 eV per atom and volumes by 1.5% on average. Its competing phases and elements may have used any of our builds. Put on one zero, their energies agreed within 0.13 meV per atom in nine of ten, but about one magnetic run in fifty ended in another state."}, "notes": ["A learned potential took the relaxation's first steps, and DFT finished it. No distortion of lower symmetry was looked for, except any that an order of spins or orbitals brings, so the crystal may be unstable against one.", "The hull is built from a list of measured and predicted phases of these elements, in the same method. Most of those were relaxed by a learned potential and then loosely by DFT, which in a few left the potential's cell as it was.", "In our tests the cohesive energies of 22 transition metals missed by 0.4 eV per atom on average, and a compound carries its elements' errors in proportion.", "The states at the Fermi level are averaged over about 0.1 eV.", "A label such as Rh1 counts that element's sites, in the structure's order.", "The formation energy is relative to bcc Nb, bcc Mo and fcc Rh.", "Our list of phases has no other structure of this formula, so none was compared."], "structure": {"cell": {"a": 3.854, "c": 11.571}, "sites": [["Nb", "2g", 0, 0, 0.3342], ["Mo", "1a", 0, 0, 0], ["Rh", "1c", 0.5, 0.5, 0], ["Rh", "2e", 0, 0.5, 0.5], ["Rh", "2h", 0.5, 0.5, 0.3317], ["Rh", "4i", 0, 0.5, 0.1625]], "relaxed_in": "r²SCAN", "before_relaxation": {"source": "a calculated one from the Alexandria database", "space_group": "P4/mmm", "cell": {"a": 3.891, "c": 11.678}, "sites": [["Nb", "2g", 0, 0, 0.3343], ["Mo", "1a", 0, 0, 0], ["Rh", "1c", 0.5, 0.5, 0], ["Rh", "2e", 0, 0.5, 0.5], ["Rh", "2h", 0.5, 0.5, 0.3315], ["Rh", "4i", 0, 0.5, 0.1626]]}}, "values": {"formation_energy_eV_per_atom": -0.454, "energy_above_hull_meV_per_atom": 21, "cohesive_energy_eV_per_atom": 6.08, "band_gap_eV": 0.0, "states_at_fermi_level_per_eV_per_atom": 0.54, "unenhanced_sommerfeld_coefficient_mJ_per_K2_per_mol_of_atoms": 1.28, "density_g_per_cm3": 11.67, "volume_Å3_per_atom": 14.32, "magnetic_order": "none", "dimensions_of_bonding": 3, "is_polar": false, "nearest_neighbours_Å": {"Mo–Rh": 2.69, "Rh–Rh": 2.69, "Nb–Rh": 2.72}, "neighbours": {"Nb": "12 Rh (8 at 2.72 and 4 at 2.77 Å) [cuboctahedron]", "Mo": "12 Rh (8 at 2.69 and 4 at 2.72 Å) [cuboctahedron]", "Rh1": "8 Rh at 2.69 Å and 4 Mo at 2.72 Å [cuboctahedron]", "Rh2": "4 Nb at 2.72 Å and 8 Rh (4 at 2.72 and 4 at 2.74 Å) [cuboctahedron]", "Rh3": "4 Nb at 2.72 Å and 8 Rh (4 at 2.74 and 4 at 2.75 Å) [cuboctahedron]", "Rh4": "2 Mo at 2.69 Å, 8 Rh (2 at 2.69, 4 at 2.72 and 2 at 2.75 Å) and 2 Nb at 2.77 Å [cuboctahedron]"}, "shortest_distances_of_other_pairs_Å": {"Nb–Nb": 3.84, "Mo–Mo": 3.85, "Nb–Mo": 3.87}, "lowest_mixture_of_other_formulas": [{"formula": "NbRh3", "space_group": "P6_3/mmc", "share_of_atoms": 0.667, "formation_energy_eV_per_atom": -0.582, "structure_is_from": "the Materials Project"}, {"formula": "MoRh3", "space_group": "P6_3/mmc", "share_of_atoms": 0.333, "formation_energy_eV_per_atom": -0.262, "structure_is_from": "the Materials Project"}], "energy_above_that_mixture_meV_per_atom": 21}, "notes_on_the_results": {"notes": ["No lower state came from starting with parallel spins."]}, "run_times": {"relaxation_and_ground_state": ["The learned potential PET-MAD, first guess at the structure, which DFT may not use (12 atoms): 19 s on 4 vCPUs (AMD EPYC).", "r²SCAN single point, 5 runs (12 atoms): from 24 s (243 k-points, light settings) to 44 s (486 k-points) on 4 vCPUs (Intel Xeon), summing to 2.6 min.", "r²SCAN relaxation, 2 runs (12 atoms, 4 steps): 5 s (256 k-points) and 18 s (486 k-points) on 16 vCPUs.", "r²SCAN single point with band energies (12 atoms, 256 k-points, bands at 126 k-points): 12 s on 16 vCPUs (Intel Xeon).", "Together these used 21 vCPU-minutes."]}}